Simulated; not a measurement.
{"formula": "TlCuZrTe3", "space_group": "P2_1/m", "property": "relaxed structure and formation energy", "method": {"name": "r²SCAN+rVV10", "program": "our DFT code"}, "notes": ["The values with spin–orbit coupling rest on a further run, with no atom moved. All the others leave it out. In our tests on six compounds, our DFT code and VASP differed by 0.01 eV per atom on average in the coupling's effect on the formation energy.", "The hull is built from a list of measured and predicted phases of these elements, in the same method. Most of those were relaxed by a learned potential and then loosely by DFT, which in a few left the potential's cell as it was.", "In our tests the cohesive energies of 22 transition metals missed by 0.4 eV per atom on average, and a compound carries its elements' errors in proportion.", "Without spin–orbit coupling, which lowers free atoms of Tl, Pb, Bi and Po, the cohesive energy is too high.", "A label such as Te1 counts that element's sites, in the structure's order.", "The formation energy is relative to hcp Tl, fcc Cu, ω-Zr (lower in r²SCAN+rVV10 than its usual form) and trigonal Te.", "Its two gaps alone don't show whether spin–orbit coupling has inverted the bands.", "r²SCAN+rVV10 puts Cu's and Ag's filled d levels too high, so such a compound's gap is typically 0.6 to 1.1 eV too narrow, and can close.", "With spin–orbit coupling a gap in r²SCAN+rVV10 is usually too narrow, unless the bands are inverted, so it needn't be nearer the real one than the gap without."], "caution": "Some of these results are doubtful; see the notes after them.", "structure": {"cell": {"a": 8.479, "b": 4.089, "c": 10.764, "beta": 111.42}, "sites": [["Tl", "2e", 0.2096, 0.25, 0.1928], ["Cu", "2e", 0.417, 0.25, 0.8935], ["Zr", "2e", 0.7931, 0.25, 0.3277], ["Te", "2e", 0.4401, 0.25, 0.659], ["Te", "2e", 0.744, 0.25, 0.0543], ["Te", "2e", 0.9398, 0.25, 0.6264]], "relaxed_in": "r²SCAN+rVV10", "before_relaxation": {"source": "a calculated one from the Alexandria database", "space_group": "P2_1/m", "cell": {"a": 8.679, "b": 4.12, "c": 11.012, "beta": 112.51}, "sites": [["Tl", "2e", 0.2069, 0.25, 0.2017], ["Cu", "2e", 0.4133, 0.25, 0.8951], ["Zr", "2e", 0.7926, 0.25, 0.3217], ["Te", "2e", 0.4354, 0.25, 0.6644], ["Te", "2e", 0.744, 0.25, 0.0523], ["Te", "2e", 0.941, 0.25, 0.6208]]}}, "values": {"formation_energy_eV_per_atom": -0.669, "energy_above_hull_meV_per_atom": 9, "cohesive_energy_eV_per_atom": 4.0, "band_gap_eV": 0.24, "gap_is_direct": false, "least_direct_gap_eV": 0.36, "density_g_per_cm3": 7.09, "volume_Å3_per_atom": 28.95, "magnetic_order": "none", "formation_energy_with_spin_orbit_eV_per_atom": -0.64, "band_gap_with_spin_orbit_eV": 0.09, "least_direct_gap_with_spin_orbit_eV": 0.28, "dimensions_of_bonding": 3, "is_polar": false, "nearest_neighbours_Å": {"Cu–Te": 2.6, "Zr–Te": 2.82, "Tl–Te": 3.37}, "neighbours": {"Tl": "7 Te at 3.37 to 3.68 Å", "Cu": "4 Te (1 at 2.60, 2 at 2.63 and 1 at 2.68 Å), 2 Cu at 3.01 Å and 2 Zr at 3.15 Å [CuTe₄ tetrahedron, angles 102 to 116°]", "Zr": "6 Te at 2.82 to 2.99 Å and 2 Cu at 3.15 Å [ZrTe₆ octahedron, angles 80 to 102°]", "Te1": "1 Cu at 2.60 Å, 2 Zr at 2.88 Å and 2 Tl at 3.48 Å", "Te2": "3 Cu (2 at 2.63 and 1 at 2.68 Å), 1 Zr at 2.82 Å and 3 Tl (2 at 3.49 and 1 at 3.68 Å)", "Te3": "3 Zr (2 at 2.96 and 1 at 2.99 Å) and 2 Tl at 3.37 Å"}, "lowest_mixture_of_other_formulas": [{"formula": "Tl2Cu2Zr3Te8", "space_group": "C2/m", "share_of_atoms": 0.833, "formation_energy_eV_per_atom": -0.755, "structure_is_by_analogy": true}, {"formula": "TlCu2Te2", "space_group": "I4/mmm", "share_of_atoms": 0.079, "formation_energy_eV_per_atom": -0.184, "structure_is_from": "the Materials Project"}, {"formula": "Tl5Te3", "space_group": "I4/mcm", "share_of_atoms": 0.064, "formation_energy_eV_per_atom": -0.338, "structure_is_from": "the Materials Project"}, {"formula": "Cu", "share_of_atoms": 0.024}], "energy_above_that_mixture_meV_per_atom": -3}, "notes_on_the_results": {"notes": ["DFT reaches this structure both by itself and after a learned potential has taken the relaxation's first steps. No distortion of lower symmetry was looked for, except any that an order of spins or orbitals brings, so the crystal may be unstable against one.", "With a gap as narrow as this crystal's, r²SCAN+rVV10 can put the wrong valley lowest, as it does in Ge.", "Through its 7 Te, Tl shares faces with 2 Tl and 1 Zr, edges with 2 Tl, 3 Cu and 1 Zr, and corners with 5 Cu and 8 Zr. Through its 4 Te, Cu shares edges with 3 Tl, 2 Cu and 2 Zr, and corners with 5 Tl, 2 Cu (Cu–Te–Cu 102°) and 1 Zr. Through its 6 Te, Zr shares a face with 1 Tl, edges with 1 Tl, 2 Cu and 4 Zr, and corners with 8 Tl and 1 Cu.", "The crystal lies 9 meV per atom above another structure of this formula, one from our own calculations in space group Cmcm. That structure has a formation energy of −0.678 eV per atom and 27.9 Å³ per atom, and is listed with 12 atoms in its primitive cell. On its own mesh of k-points, that structure's gap is zero in r²SCAN+rVV10.", "No moments survive from a start with parallel spins.", "The band gap is indirect, from the zone-boundary point k = (0.5, 0, −0.5) to a point near k = (0.13, 0, 0.16). The least direct gap lies at a point near k = (0.06, 0, 0.05). Here k is in the reciprocal axes of the conventional cell."], "on_the_method": {"known_error": "On compounds with a large volume per atom in our tests, it missed measured formation enthalpies by 0.06 eV per atom and volumes by 1.7% on average. Its competing phases and elements may have used any of our builds. Put on one zero, their energies agreed within 0.13 meV per atom in nine of ten, but about one magnetic run in fifty ended in another state."}}, "run_times": {"relaxation_and_ground_state": ["The learned potential PET-MAD, first guess at the structure, which DFT may not use (12 atoms): 16 s on 4 vCPUs (Intel Xeon).", "Our DFT code, r²SCAN+rVV10 single point, 5 runs (12 atoms): from 7 s (36 k-points) to 12 s (30 k-points, spin-polarised) on 4 vCPUs, summing to 49 s.", "Our DFT code, r²SCAN+rVV10 single point, 2 runs (12 atoms, 144 k-points): 12 to 14 s each on 16 vCPUs (Intel Xeon).", "Our DFT code, r²SCAN+rVV10 relaxation, 4 runs (12 atoms): from 11 s (30 k-points, 5 steps) to 25 s (60 k-points, 9 steps) on 16 vCPUs (Intel Xeon), summing to 70 s.", "Our DFT code, r²SCAN+rVV10 single point with band energies, 3 runs (12 atoms, 60 k-points): from 9 s (bands at 30 k-points) to 28 s (bands at 133 k-points) on 16 vCPUs (Intel Xeon), summing to 49 s.", "Our DFT code, r²SCAN+rVV10+SOC single point with band energies, 2 runs (12 atoms, 36 k-points): 20 s (bands at 14 k-points) and 24 s (with a search for the band edges over many further k-points) on 16 vCPUs (Intel Xeon).", "Together these used 55 vCPU-minutes."]}}